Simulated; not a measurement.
{"formula": "CaMoO4", "space_group": "I4_1/a", "property": "point defect", "of": {"defect": "F on O's site"}, "method": {"name": "HSE06 supercell at one k-point, with the atoms relaxed from where r²SCAN left them after a search in PBEsol, and corrected for its size, with r²SCAN's changes of energy in a larger supercell of 144 atoms", "program": "VASP 6.6.1, with our DFT code for the band gap and the permittivities, and pydefect 0.10.1 for the correction", "known_error": "Twenty donors' levels were 0.13 eV from measured ones on average, but the eight deeper than 0.1 eV were 0.3 off and the worst 1.2; those tests had no larger supercell and no relaxation in the hybrid."}, "notes": ["Charges from +1 to −1 were calculated, in a supercell of 60 atoms whose images lie 10.0 Å apart. There, at one mean-value k-point, away from Γ, VASP relaxed eleven defect structures with PBEsol, and then, with r²SCAN, the best at each charge that the defect held. A relaxation stops, often at its first step in the second functional, once it is predicted to gain under 4 meV more in the first or 8 meV in the second, and that gain is counted. One that runs out of steps may have up to 50 meV left. The size correction (after Kumagai and Oba) uses a static permittivity of 9.5 to 11.6 by axis.", "Only the nearest neighbours are listed, so longer bonds may be left out.", "In such a compound of Mo, HSE06's gap may be too wide as well as too narrow, and the levels' depths err with it.", "The remaining notes are on the crystal's structure and ground state.", "In a wide-gap oxide of Ti, V, Nb, Ta, Mo or W, the gap in r²SCAN is typically 0 to 15% below the measured edge of absorption, by our tests."], "caution": "Some of these results are doubtful; see the notes after them.", "structure": {"origin_choice": 2, "cell": {"a": 5.226, "c": 11.382}, "sites": [["Ca", "4a", 0, 0.25, 0.125], ["Mo", "4b", 0, 0.25, 0.625], ["O", "16f", 0.1505, 0.0075, 0.7098]], "relaxed_in": "r²SCAN", "starting_structure": "a measured one from the Crystallography Open Database"}, "values": {"host_band_gap_eV": 5.06, "stable_charges": [1, 0], "further_charges_may_be_stable": true, "transition_levels": [{"charges": "+1/0", "above_valence_band_eV": 3.46, "below_conduction_band_eV": 1.6}], "capture_of_a_carrier": {"charge_before": 0, "captures": "hole", "zero_phonon_line_eV": 3.46, "relaxation_energy_eV": 1.12, "mean_phonon_energy_meV": 77, "huang_rhys_factor": null, "classical_barrier_to_nonradiative_capture_eV": 1.23, "emission_peak_if_radiative_eV": 2.35, "emission_width_at_300_K_eV": 0.73}}, "ground_state": {"method": "r²SCAN", "program": "our DFT code", "energy_above_hull_meV_per_atom": 0, "magnetic_order": "none"}, "notes_on_the_results": {"notes": ["VASP then relaxed the perfect cell and three of the defect's structures in HSE06, on the same lattice. The perfect cell's atoms moved by up to 0.02 Å, which gained 0.24 eV, and the defect's structures were given the same moves beforehand. The valence-band top is the perfect cell's highest level, moved by r²SCAN's step from its k-point to the true top. The gap of 5.06 eV is HSE06's by our DFT code on r²SCAN's structure, plus the 0.18 eV by which relaxing widened it at the cell's k-point.", "With r²SCAN, VASP also relaxed the states that are stable or nearly so in a larger supercell, of 144 atoms whose images lie 12.5 Å apart, and corrected them likewise. That changed their energies by −0.03 eV at +1 and −0.01 eV at 0. HSE06 wasn't run in that cell, and its energies at those charges are given the same changes.", "As the Fermi level rises through the gap, the defect's charge goes from +1 to 0. (+1/0) lies 3.46 eV above the valence-band top and 1.60 eV below the conduction-band bottom. No negative state was found to be stable in the gap (though the crossing (0/−1) lies only 0.14 eV inside the conduction band).", "Counting from the valence-band top, the study from r²SCAN's energies, in HSE06's gap of 4.88 eV on r²SCAN's structure, has (+1/0) at 3.56 eV.", "At a charge of +1, it has 1 Mo at 1.93 Å and 2 Ca at 2.45 to 2.47 Å, where O had 1 Mo at 1.76 Å and 2 Ca at 2.46 Å. At a charge of 0, with one unpaired electron and 84% of the atoms' spin on one Mo, it has 1 Mo at 2.03 Å and 2 Ca at 2.48 to 2.54 Å, where O had 1 Mo at 1.76 Å and 2 Ca at 2.46 Å.", "The defect's own relaxation in HSE06 gained 0.00 eV at +1, 0.00 eV at 0 and 0.12 eV at −1.", "At a charge of 0 the defect can capture a hole from the valence-band top, which frees 3.46 eV. The atoms then move, by 5.8 amu^½ Å in mass-weighted distance, and give 1.12 eV to phonons, so the emission peaks at 2.35 eV. Of that relaxation, 0.29 eV is the correction for the cell's size, mostly for the ions' polarisation beyond it. The motion and its forces are only those within the cell. By the forces that set off that motion, the phonons' mean energy is 77 meV, and so the Huang–Rhys factor is 15. That makes the band 0.69 eV wide at half its height in the cold, and 0.73 eV at 300 K. The two states' parabolas cross 1.2 eV up, which is the classical barrier to capture without light. Any error in HSE06's gap passes into these energies. Stiff modes rule the phonons' mean energy, and far softer ones the atoms' motion, so that Huang–Rhys factor can't be trusted. In our one test, HSE06 put the emission of C in GaN 0.6 eV too low.", "At a charge of −1 the extra electrons spread widely from each of the search's usual starting structures that settled in PBEsol, whose conduction band lies too low. So three distorted starting structures were relaxed again at a k-point where that band lies 0.17 eV higher. None gave a settled structure with those electrons localised in the gap. A DX centre isn't ruled out.", "The remaining notes are on the crystal's structure and ground state.", "Learned potentials relaxed some other structures of this formula and put them higher, and DFT didn't calculate them, so one may still be lower."]}, "run_times": {"this_property": ["Our DFT code, r²SCAN single point (12 atoms, 75 k-points): 8 s on 4 vCPUs (AMD EPYC).", "Our DFT code, HSE06 single point with band energies (12 atoms, 32 k-points, bands at 2 k-points): 21 s on 16 vCPUs (AMD EPYC).", "Our DFT code, r²SCAN single point with band energies (12 atoms, 128 k-points, bands at 4 k-points): 6 s on 4 vCPUs (AMD EPYC).", "Our DFT code, r²SCAN DFPT Γ-point phonons, permittivity and Born charges with their ground state (12 atoms, 75 k-points, further k-points of its own for the field's response): 16 s on 16 vCPUs (AMD EPYC).", "pydefect, finite-size charge corrections, 15 runs: 2 to 4 s each on 4 vCPUs, summing to 37 s.", "Its runs, timed or not, include those on the perfect crystal, and the semilocal search for the defect's structures."]}}